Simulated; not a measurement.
{"formula": "AgAlSeS", "space_group": "Cc", "property": "Seebeck coefficient against doping and temperature", "of": {"carriers": "electrons"}, "method": {"name": "Boltzmann equation at a constant relaxation time, on r²SCAN's bands with spin–orbit coupling", "program": "The DFT code and BoltzTraP2 26.3.1"}, "notes": ["BoltzTraP2 interpolated the bands from 360 k-points that symmetry leaves distinct, and misses further points near the edges by about 1 meV.", "Each mass is that of one parabolic band with as many electrons and the same conductivity or Seebeck coefficient.", "The values without an axis are for grains of all orientations side by side. In so low a symmetry the axes are the conductivity's principal ones, which are found anew at each doping and temperature.", "While one sign of carrier conducts, the coefficient depends on how the relaxation time changes with energy, and not on its length. The second set of values has scattering in proportion to the density of states, which in doped crystals missed measurements by more, nearly always falling short, and sometimes had the wrong sign.", "The highest power factor is sought among the dopings of 10¹⁷ to 10²¹ per cm³ that give the coefficient the carriers' own sign, and leave the Fermi level within 0.5 eV of the gap.", "Doping only moves the Fermi level in the static crystal's bands, which is crude at 10²¹ per cm³. Phonon drag and polarons are left out, and whether the crystal can be so doped or so heated isn't calculated.", "The remaining notes are on the crystal's structure and ground state.", "r²SCAN puts Cu's and Ag's filled d levels too high, so such a compound's gap is typically 0.6 to 1.1 eV too narrow, and can close."], "caution": "Some of these results are doubtful; see the notes after them.", "values": {"net_doping_per_cm3": [1e+18, 1e+19, 1e+20, 1e+21], "seebeck_coefficient_microvolt_per_K": {"300 K": [-291, -119, -31, null], "600 K": [-381, -194, -62, null], "900 K": [-436, -244, -91, null]}, "seebeck_coefficient_with_scattering_by_density_of_states_microvolt_per_K": {"300 K": [-242, -82, -13, null], "600 K": [-329, -146, -29, null], "900 K": [-380, -190, -46, null]}, "seebeck_coefficient_by_axis_microvolt_per_K": {"best conducting": {"300 K": [-291, -119, -31, null], "600 K": [-381, -193, -62, null], "900 K": [-436, -243, -90, null]}, "second": {"300 K": [-291, -120, -32, null], "600 K": [-382, -194, -63, null], "900 K": [-437, -245, -92, null]}, "third": {"300 K": [-291, -119, -31, null], "600 K": [-382, -194, -62, null], "900 K": [-436, -244, -91, null]}}, "conductivity_over_relaxation_time_1e18_per_ohm_m_s": {"300 K": [0.13, 1.3, 11, null], "600 K": [0.13, 1.2, 10, null], "900 K": [0.12, 1.2, 10, null]}, "conductivity_over_relaxation_time_by_axis_1e18_per_ohm_m_s": {"best conducting": {"300 K": [0.14, 1.4, 11, null], "600 K": [0.13, 1.3, 11, null], "900 K": [0.13, 1.2, 11, null]}, "second": {"300 K": [0.13, 1.3, 10, null], "600 K": [0.12, 1.2, 10, null], "900 K": [0.12, 1.1, 10, null]}, "third": {"300 K": [0.13, 1.2, 10, null], "600 K": [0.12, 1.2, 9.9, null], "900 K": [0.11, 1.1, 9.7, null]}}, "fermi_level_above_the_conduction_band_bottom_eV": {"300 K": [-0.02, 0.07, 0.34, null], "600 K": [-0.1, 0.04, 0.33, null], "900 K": [-0.2, 0.0, 0.31, null]}, "conductivity_mass_in_electron_masses": {"300 K": [0.21, 0.22, 0.27, null], "600 K": [0.22, 0.23, 0.27, null], "900 K": [0.24, 0.24, 0.28, null]}, "seebeck_mass_in_electron_masses": {"300 K": [0.2, 0.21, 0.23, null], "600 K": [0.21, 0.21, 0.23, null], "900 K": [0.21, 0.22, 0.23, null]}, "highest_power_factor_over_relaxation_time_1e10_W_per_m_K2_s": {"300 K": 1.8, "600 K": 5.0, "900 K": 9.0}, "doping_at_that_power_factor_per_cm3": {"300 K": 8e+18, "600 K": 2e+19, "900 K": 4e+19}, "seebeck_coefficient_at_that_power_factor_microvolt_per_K": {"300 K": -131, "600 K": -137, "900 K": -136}, "gap_of_these_bands_eV": 2.1}, "structure": {"cell": {"a": 8.291, "b": 8.303, "c": 6.677, "beta": 127.36}, "sites": [["Ag", "4a", 0, 0.1414, 0], ["Al", "4a", 0.016, 0.3799, 0.5011], ["Se", "4a", 0.1545, 0.1399, 0.747], ["S", "4a", 0.1173, 0.4013, 0.2543]], "relaxed_in": "r²SCAN", "starting_structure": "a calculated one, made by putting other elements into a structure from the Materials Project or the Crystallography Open Database and relaxing it with the learned potential PET-OMat"}, "ground_state": {"method": "r²SCAN", "program": "dft", "energy_above_hull_meV_per_atom": 4, "magnetic_order": "none"}, "notes_on_the_results": {"notes": ["The bands have a gap of 2.10 eV, against a gap of 2.12 eV without spin–orbit coupling.", "Within 0.3 eV of their bottom, the conduction bands have minima at Γ (one valley).", "A null Seebeck coefficient at one doping is where the Fermi level would lie over 0.5 eV beyond the gap, which wasn't calculated."], "on_the_method": {"known_error": "In our only tests with gaps over 1 eV in r²SCAN, on three oxides and TiCoSb, whose gaps reach 2.2 eV, it fell short of all 14 measured coefficients, typically by a third."}}, "run_times": {"this_property": ["r²SCAN+SOC single point with band energies, 3 runs (8 atoms, 60 k-points): from 20 s (bands at 72 k-points) to 52 s (bands at 225 k-points) on 16 vCPUs (AMD EPYC), summing to 97 s.", "BoltzTraP2, band interpolation and Boltzmann transport (8 atoms, 14 bands, 360 irreducible k-points): 9 s on 4 vCPUs (AMD EPYC).", "BoltzTraP2, band interpolation and search for valleys (8 atoms, 14 bands, 360 irreducible k-points): 5 s on 4 vCPUs (AMD EPYC).", "Together these used 27 vCPU-minutes."]}}